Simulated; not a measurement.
{"formula": "Cs2NaIrF6", "space_group": "Fm-3m", "property": "effective masses", "method": {"name": "r²SCAN without spin–orbit coupling or phonons, as the bare bands' conductivity masses, averaged over each edge's carriers at 300 K", "program": "The DFT code and BoltzTraP2 26.3.1"}, "notes": ["The distance to the next band is the least at one k-point, among the states within 0.1 eV of the edge.", "Spin–orbit coupling on its heavy atoms can change the masses markedly.", "Spin–orbit coupling splits a degenerate valence top, and in our tests on nine cubic crystals made the holes' density-of-states mass 1.8 times lighter.", "The remaining notes are on the crystal's structure and ground state.", "In our tests on compounds of Rh, Ir, Pd, Pt or Au with oxygen or a halogen, the gap in r²SCAN was typically 30 to 50% narrower than HSE06's, which may itself be too wide.", "With spin–orbit coupling a gap in r²SCAN is usually too narrow, so it needn't be nearer the real one than the gap without."], "caution": "Some of these results are doubtful; see the notes after them.", "structure": {"cell": {"a": 8.751}, "sites": [["Cs", "8c", 0.25, 0.25, 0.25], ["Na", "4a", 0, 0, 0], ["Ir", "4b", 0.5, 0.5, 0.5], ["F", "24e", 0.268, 0, 0]], "relaxed_in": "r²SCAN", "starting_structure": "a calculated one from the Materials Project"}, "values": {"electron_mass_mₑ": 2.0, "electron_density_of_states_mass_mₑ": 3.9, "effective_density_of_conduction_states_at_300_K_per_cm3": 1.9e+20, "conduction_bottom_at": "X", "distance_to_the_next_conduction_band_eV": 0.34, "hole_mass_mₑ": 17, "hole_density_of_states_mass_mₑ": 37, "effective_density_of_valence_states_at_300_K_per_cm3": 5.6e+21, "valence_top_at": "X", "distance_to_the_next_valence_band_eV": 0.0}, "ground_state": {"method": "r²SCAN", "program": "dft", "energy_above_hull_meV_per_atom": 0, "magnetic_order": "none"}, "notes_on_the_results": {"notes": ["Two bands meet at the valence top, to within 5 meV."], "on_the_method": {"known_error": "We have no test on bands as narrow as its holes', whose masses depend strongly on the functional, and whose real carriers often hop as small polarons."}}, "run_times": {"this_property": ["r²SCAN single point with band energies, 4 runs (10 atoms, 4×4×4 k-mesh): from 6 s (bands at 1 k-point) to 19 s (bands at 75 k-points) on 4 vCPUs (Intel Xeon), summing to 41 s.", "r²SCAN single point with band energies, 2 runs (10 atoms, 4×4×4 k-mesh, bands at 320 k-points): 6 to 16 s each on 16 vCPUs (AMD EPYC).", "BoltzTraP2, band interpolation and Boltzmann transport (10 atoms, 5 bands, 115 irreducible k-points): 5 s on 4 vCPUs (AMD EPYC).", "Together these used 8.9 vCPU-minutes."]}}